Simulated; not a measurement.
{"formula": "Hf3Cu2Ga4", "space_group": "Cm", "property": "orbital make-up of the electronic states", "method": {"name": "r²SCAN, with Löwdin's projections of the states", "program": "our DFT code", "known_error": "In our tests on 61 crystals, our DFT code and VASP agreed within 0.05 eV on a centre and 1 point on a share nine times in ten, but another choice of orbitals often changes a share by 10 to 60% of itself, and typically moves a centre by 0.1 eV, or by 0.3 for an early metal's d and 0.7 for a metal's p."}, "notes": ["Our DFT code projects the states on free atoms' orbitals, made orthogonal by Löwdin's method, and our own script averages over energy, so counts and shares are approximate.", "A shell's centre is the mean energy of the middle 80% of its filled states, over all its element's atoms, and its marks are the means around their 10% and 90% points. Its count includes its share of the bonds, so a formally empty shell has one too.", "Energies are from the Fermi level, and states are counted down to −12 eV, or −17 for Hf 5d, Ga 4s and Ga 4p. A shell may have gaps between its marks, so its centre is a mean and needn't be a level. Weight in a distant band can pull a mark far out, and the centre too.", "Densities of states are of both spins, and are converged to about 5%, except beside narrow peaks and in dips. Those at the Fermi level are averaged over about 0.1 eV, so beside a steep edge they take in its tail.", "The rest of the states lies in shells that aren't named, such as most elements' outer s, or in no orbital, as between the atoms. Most metals' empty p shells aren't projected on, so their neighbours' counts and shares take in part of that weight.", "These states are calculated without spin–orbit coupling, which would split Hf 5d."], "structure": {"cell": {"a": 9.78, "b": 4.093, "c": 14.855, "beta": 101.17}, "sites": [["Hf", "2a", 0, 0, 0], ["Hf", "2a", 0.109, 0, 0.8101], ["Hf", "2a", 0.3314, 0, 0.6704], ["Hf", "2a", 0.4444, 0, 0.4743], ["Hf", "2a", 0.666, 0, 0.3368], ["Hf", "2a", 0.7772, 0, 0.1399], ["Cu", "2a", 0.0212, 0, 0.6096], ["Cu", "2a", 0.3533, 0, 0.2741], ["Cu", "2a", 0.4317, 0, 0.8677], ["Cu", "2a", 0.6781, 0, 0.9414], ["Ga", "2a", 0.1125, 0, 0.1978], ["Ga", "2a", 0.1501, 0, 0.4724], ["Ga", "2a", 0.2891, 0, 0.9972], ["Ga", "2a", 0.4816, 0, 0.1372], ["Ga", "2a", 0.6201, 0, 0.6731], ["Ga", "2a", 0.7799, 0, 0.5339], ["Ga", "2a", 0.8208, 0, 0.809], ["Ga", "2a", 0.9533, 0, 0.3351]], "relaxed_in": "r²SCAN", "starting_structure": "a calculated one from the Materials Project"}, "values": {"filled_shells": {"Hf 5d": {"electrons_per_atom": 3.1, "centre_eV": -2.25, "lower_mark_eV": -6.5, "upper_mark_eV": -0.3}, "Cu 3d": {"electrons_per_atom": 9.6, "centre_eV": -3.58, "lower_mark_eV": -4.4, "upper_mark_eV": -2.5}, "Ga 4s": {"electrons_per_atom": 1.0, "centre_eV": -7.31, "lower_mark_eV": -10.0, "upper_mark_eV": -2.8}, "Ga 4p": {"electrons_per_atom": 2.5, "centre_eV": -3.43, "lower_mark_eV": -7.7, "upper_mark_eV": -0.9}}, "states_at_the_fermi_level_per_eV_per_atom": 0.42, "mean_states_per_eV_per_atom_in_ranges_from_the_fermi_level": {"−1.5 to 0 eV": 0.57, "−0.3 to 0 eV": 0.47, "0 to 0.3 eV": 0.37, "0 to 1.5 eV": 0.36}, "shares_at_the_fermi_level_percent": {"Hf 5d": 66, "Ga 4p": 19, "Cu 3d": 7, "Ga 4s": 2, "the rest": 6}, "states_at_the_fermi_level_per_eV_per_atom_of_its_element": {"Hf 5d": 0.83, "Cu 3d": 0.14, "Ga 4s": 0.016, "Ga 4p": 0.18}}, "ground_state": {"method": "r²SCAN", "program": "our DFT code", "energy_above_hull_meV_per_atom": 19, "magnetic_order": "none"}, "notes_on_the_results": {"notes": ["Within 1.5 eV of the Fermi level the density of states, per eV and atom and averaged over about 0.1 eV, is highest (0.63) at −1.45 eV. Within 1.5 eV of the Fermi level it is lowest (0.33) at the upper end of that range."]}, "run_times": {"this_property": ["Our DFT code, r²SCAN single point with density of states (18 atoms, 10×10×10 k-mesh, 17×17×17 k-mesh for the density of states): 40 min on 16 vCPUs (Intel Xeon)."]}}